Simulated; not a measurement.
{"material": "amorphous Ga₁₅Sb₁₀Te₇₅", "family": "chalcogenide glasses", "design": {"Ge": 0, "As": 0, "Sb": 10, "Si": 0, "Ga": 15, "chalcogens": {"Te": 100}}, "nominal_atomic_percent": {"Ga": 15, "Sb": 10, "Te": 75.0}, "method": "A learned potential (a NEP fitted to r²SCAN-D3) cooled 16 melts of about 400 atoms from 1400 K at 0.5 K/ps in LAMMPS. The melts were cooled under 0.1 GPa, which was then released. The densities and neighbours are the potential's, at 300 K, over the 16 that stayed amorphous. The mean coordination counts an atom's neighbours, which lie within 1.18 times the sum of the covalent radii. The neighbours are counted in the same way. The rest are means over small cells, which the potential quenched faster. r²SCAN-D3 in the DFT code relaxed the atoms without spin, in a cell whose volume the potential had set, and HSE06 was run on the result. A gap lies between a cell's highest filled and lowest empty levels at Γ. The gap without tail states leaves about four orbitals per hundred atoms out of each band. The formation energy is from the elements' crystals, with no correction. The quench is many orders of magnitude faster than any real melt's, and the glass has no hydrogen or pores, so a deposited film may be denser or lighter. This composition may crystallise or unmix when it is really melted. In tests r²SCAN-D3 lowered the potential's resting cells by 20 to 75 meV/atom, so the potential's structures are approximate. No glass with Sb and without Ge was compared with measurements. In such selenides this potential has given Sb four Se at 2.72 Å, where measured Ge–Ga–Sb–Se glasses have three at 2.58 Å, so this network may be its artefact.", "check_against_measurements": {"summary": "This method's density was compared with 44 bulk chalcogenide glasses. It was 5% low on average and 12% low at worst, and a change between any two was off by 4.4% (root mean square). Between like glasses of one series it did no better than keeping the volume of an atom constant. The error follows the composition, for a reason that is unchecked. Ge–As–Se glasses with at most 25% Ge and at least 60% Se were 6 to 10% too light and GeS₂ 12%, while selenides with 33 to 40% Ge were within 2%, glasses with Ga within about 3%, and tellurides 0 to 5% too light. The number density is the same quantity over the known mean mass, so it has the same errors. No deposited film was compared, and nor was any gap, formation energy or coordination number.", "properties": {"density": {"bar": "met", "least_change_taken_as_resolved": "13%"}, "number density": {"bar": "met", "least_change_taken_as_resolved": "13%"}}}, "density_g_per_cm3": {"mean": 5.658, "standard_error": 0.006}, "atoms_per_nm3": {"mean": 28.792, "standard_error": 0.031}, "mean_coordination": {"mean": 2.803, "standard_error": 0.011}, "formation_energy_ev_per_atom": {"mean": -0.075, "standard_error": 0.004}, "r2scan_gap_ev": {"mean": 0.408, "standard_error": 0.09}, "r2scan_gap_without_tail_states_ev": {"mean": 0.952, "standard_error": 0.025}, "hse06_gap_ev": {"mean": 0.629, "standard_error": 0.121}, "hse06_gap_without_tail_states_ev": {"mean": 1.268, "standard_error": 0.036}, "each_glass_density_g_per_cm3": [5.698, 5.657, 5.689, 5.644, 5.656, 5.625, 5.64, 5.627, 5.675, 5.694, 5.644, 5.623, 5.643, 5.671, 5.658, 5.678], "neighbours": {"Ga": {"Sb": {"number": 0.001, "distance_angstrom": 2.767}, "Te": {"number": 3.999, "distance_angstrom": 2.651}}, "Sb": {"Ga": {"number": 0.002, "distance_angstrom": 2.767}, "Sb": {"number": 0.009, "distance_angstrom": 2.969}, "Te": {"number": 3.789, "distance_angstrom": 2.973}}, "Te": {"Ga": {"number": 0.8, "distance_angstrom": 2.651}, "Sb": {"number": 0.505, "distance_angstrom": 2.973}, "Te": {"number": 1.126, "distance_angstrom": 2.919}}}, "small_cells": {"asked": 6, "relaxed": 6, "with_hse06": 6, "whose_relaxation_ended_early": 0, "with_crystalline_order": 0}, "run_times": ["a learned potential's quench at 0.5 K/ps in LAMMPS, 4 melts to a run, 4 runs (400 atoms): 6,048 to 6,123 s each on 4 vCPUs (AMD EPYC).", "a learned potential's quench of 6 small cells in LAMMPS (80 atoms): 188 s on 4 vCPUs (AMD EPYC).", "r²SCAN-D3 relaxation, 6 runs (80 atoms): 252 to 566 s each on 16 vCPUs (AMD EPYC, Intel Xeon).", "r²SCAN-D3 single point, 6 runs (80 atoms): 11 to 28 s each on 16 vCPUs (AMD EPYC, Intel Xeon).", "HSE06 single point, 6 runs (80 atoms): 36 to 145 s each on 16 vCPUs (AMD EPYC, Intel Xeon)."]}